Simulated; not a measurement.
{"formula": "Sc3IrO", "space_group": "Cmcm", "property": "plasma frequency and Fermi velocity", "method": {"name": "r²SCAN", "program": "The DFT code and BoltzTraP2 26.3.1", "known_error": "In our tests on 28 metals, its plasma frequencies missed the measured ones by 13% in the median and were mostly too high, most of all in the magnets Fe and FeSn, at 1.7 and 2.6 times the measured."}, "notes": ["BoltzTraP2 interpolated the bands from 11220 irreducible k-points. The sums over the Fermi surface are at 300 K, without spin–orbit coupling. The plasma frequency is Drude's, unscreened. All electrons are taken to have one mean free path λ, which isn't calculated. Correlations that make electrons heavier are left out."], "caution": "The crystal's structure or ground state is in some doubt; see the notes after the results.", "structure": {"cell": {"a": 3.294, "b": 11.535, "c": 8.476}, "sites": [["Sc", "4c", 0, 0.0531, 0.25], ["Sc", "8f", 0, 0.3665, 0.0598], ["Ir", "4c", 0, 0.74, 0.25], ["O", "4a", 0, 0, 0]], "relaxed_in": "r²SCAN", "starting_structure": "a calculated one from the Alexandria database"}, "values": {"plasma_frequency_eV": 2.37, "rms_fermi_velocity_1e5_m_per_s": 2.28, "resistivity_times_mean_free_path_1e-16_ohm_m2": 21.6, "lowest_plasma_frequency_eV": 1.87, "highest_plasma_frequency_eV": 2.66, "resistivity_times_mean_free_path_along_best_axis_1e-16_ohm_m2": 17.3, "resistivity_times_mean_free_path_along_worst_axis_1e-16_ohm_m2": 37.3}, "ground_state": {"method": "r²SCAN", "program": "dft", "energy_above_hull_meV_per_atom": 40, "magnetic_order": "none"}, "notes_on_the_results": {"notes": ["The plasma frequency is 2.66 eV along c, 2.50 along a and 1.87 along b, with a root mean square of 2.37. On their own k-mesh, these sums have 0.66 states per eV and atom at the Fermi level.", "The resistivity times λ is 17.3 × 10⁻¹⁶ Ω m² along c, 18.3 along a and 37.3 along b, with a harmonic mean of 21.6.", "The remaining notes are on the crystal's structure and ground state.", "Another structure of this formula, one built by analogy with a form of Sc₃AuO, in space group R-3c, lies 21 meV per atom below the crystal."]}, "run_times": {"this_property": ["r²SCAN single point with band energies, 19 runs (10 atoms, 288 k-points): from 8 s (bands at 88 k-points) to 40 s (bands at 1,603 k-points) on 16 vCPUs (AMD EPYC), summing to 7.7 min.", "BoltzTraP2, band interpolation and Boltzmann transport, 4 runs (10 atoms): from 3 s (7 bands, 88 irreducible k-points) to 14 s (8 bands, 1,540 irreducible k-points) on 4 vCPUs, summing to 26 s.", "BoltzTraP2, band interpolation and Boltzmann transport, 2 runs (10 atoms, 8 bands): 61 s (4,113 irreducible k-points) and 8.3 min (11,220 irreducible k-points) on 32 vCPUs (AMD EPYC).", "Together these used 7.1 vCPU-hours."]}}